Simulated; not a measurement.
{"formula": "LiOsCl6", "space_group": "C2/m", "property": "orbital make-up of the electronic states", "method": {"name": "r²SCAN+rVV10, with Löwdin's projections of the states", "program": "our DFT code", "known_error": "In our tests on 61 crystals, our DFT code and VASP agreed within 0.05 eV on a centre and 1 point on a share nine times in ten, but another choice of orbitals often changes a share by 10 to 60% of itself, and typically moves a centre by 0.1 eV, or by 0.3 for an early metal's d and 0.7 for a metal's p."}, "notes": ["Our DFT code projects the states on free atoms' orbitals, made orthogonal by Löwdin's method, and our own script averages over energy, so counts and shares are approximate.", "A shell's centre is the mean energy of the middle 80% of its filled states, over all its element's atoms, and its marks are the means around their 10% and 90% points. Its count includes its share of the bonds, so a formally empty shell has one too.", "Energies are from the valence-band top, and states are counted down to −12 eV, or −17 for Cl 3p. A shell may have gaps between its marks, so its centre is a mean and needn't be a level. Weight in a distant band can pull a mark far out, and the centre too.", "The shares of the highest filled and the lowest empty state are means over any states that are degenerate with them. Those within 0.3 eV can differ, since a flatter band nearby can outweigh that state.", "The rest of the states lies in shells that aren't named, such as most elements' outer s, or in no orbital, as between the atoms. Most metals' empty p shells aren't projected on, so their neighbours' counts and shares take in part of that weight.", "These states are calculated without spin–orbit coupling, which would split Os 5d.", "The remaining notes are on the crystal's structure and ground state.", "Without a U, the gap in r²SCAN+rVV10 of a compound with moments on an open d shell can be several times too narrow.", "The magnetic orders were compared without spin–orbit coupling, which is strong on Os, and can change which is lowest.", "r²SCAN+rVV10 can choose the wrong magnetic order, or give one to a crystal that really has none."], "caution": "The crystal's structure or ground state is in some doubt; see the notes after the results.", "values": {"filled_shells": {"Os 5d": {"electrons_per_atom": 5.8, "centre_eV": -3.86, "lower_mark_eV": -5.2, "upper_mark_eV": -0.4}, "Cl 3p": {"electrons_per_atom": 5.3, "centre_eV": -2.3, "lower_mark_eV": -4.9, "upper_mark_eV": -0.7}}, "shares_within_0.3_eV_of_the_valence_band_top_percent": {"Cl 3p": 67, "Os 5d": 32, "the rest": 1}, "shares_within_0.3_eV_of_the_conduction_band_bottom_percent": {"Os 5d": 64, "Cl 3p": 33, "the rest": 3}, "shares_of_the_highest_filled_state_percent": {"Cl 3p": 73, "Os 5d": 26, "the rest": 1}, "shares_of_the_lowest_empty_state_percent": {"Os 5d": 67, "Cl 3p": 28, "the rest": 6}}, "structure": {"cell": {"a": 6.132, "b": 10.505, "c": 6.065, "beta": 110.63}, "sites": [["Li", "2a", 0, 0, 0], ["Os", "2d", 0, 0.5, 0.5], ["Cl", "4i", 0.269, 0, 0.725], ["Cl", "8j", 0.2328, 0.3444, 0.7404]], "relaxed_in": "r²SCAN+rVV10", "starting_structure": "a calculated one from the Alexandria database"}, "ground_state": {"method": "r²SCAN+rVV10", "program": "our DFT code", "energy_above_hull_meV_per_atom": 11, "magnetic_order": "antiferromagnetic"}, "notes_on_the_results": {"notes": ["The remaining notes are on the crystal's structure and ground state.", "In its magnetic order, a distortion strains the crystal by up to 0.2%, which is averaged out in the structure that is given."]}, "run_times": {"this_property": ["Our DFT code, r²SCAN+rVV10 single point with density of states (16 atoms, 100 k-points, 540-point k-mesh for the density of states, spin-polarised): 62 s on 16 vCPUs (Intel Xeon)."]}}